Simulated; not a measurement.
{"material": "CuZn(110) on Al-ended AlB₂(10−14) (aluminium diboride structure)", "family": "metal films on borides", "design": {"metal": "CuZn(110)", "substrate": "AlB2(10-14):Al"}, "interface": "CuZn(110) on Al-ended AlB₂(10−14) (aluminium diboride structure)", "metal_structure": "caesium chloride", "model": "A clean film on a clean face, at 0 K. It is strained to a common cell with at least six of its atoms to a layer, and never to a smaller one or a multiple of that, even where the two lattices match, so it usually meets the face at many different sites. The work of adhesion is the work to part them, or twice the metal's surface energy if that is less. The contact angle follows from it by the Young–Dupré equation.", "method": "r²SCAN+rVV10 with PAW at 450 eV, in the DFT code. The learned potential PET-MAD searched for the face's reconstruction and the film's placing, and DFT relaxed the lowest that it found, with the ceramic's lower half held and the film's outer layers rigid. There is no dipole correction. Each material's crystal and surface energy, and an insulator's band edges, were calculated once beforehand, and aren't among this design's timed runs.", "check_against_measurements": {"summary": "The work of adhesion was compared with published wetting, mostly read at second hand (Samsonov 1973, Passerone 2006 and 2007, and others). Nearly all is of liquid drops, whose works were divided by 0.78, the median ratio of the liquids' measured tensions to the calculated surface energies. On 18 pairs, changes were 1.21 J/m² off, against 1.36 for predicting none. All 18 were calculated to wet fully, though 13 were measured at over 90°, perhaps on oxidised faces. Each value is then twice the metal's surface energy, whatever the substrate. With one disputed pair, Cu on TiB₂, the method is no better than predicting no change. The height is unchecked. Those pairs are all on TiB₂, ZrB₂ and HfB₂, so the other borides are unchecked, as are films of Sb, Bi and compounds.", "properties": {"work of adhesion": {"bar": "missed, with an error in a change of 1.21 J/m² where at most 0.45 was allowed, and 55% of signs right where 80% were needed", "least_change_taken_as_resolved": "1.3 J/m²"}}}, "warnings": ["This face's ending names its highest atoms, or an ionic crystal's highest cation, which needn't make up its whole outer plane.", "The film is perfectly ordered, and none of its elements is let gather at a face. Its contact angle is only formal."], "work_of_adhesion_J_per_m2": 2.46, "work_to_part_J_per_m2": 2.46, "work_to_part_before_sides_relax_J_per_m2": 3.08, "work_to_part_by_PET_MAD_J_per_m2": 2.26, "given_back_as_sides_relax_J_per_m2": {"film": 0.44, "ceramic": 0.18}, "contact_angle_degrees": 58, "metal_surface_energy_J_per_m2": 1.61, "ceramic_surface_energy_mean_of_both_faces_J_per_m2": 1.82, "first_layer_above_highest_ceramic_atom_angstrom": 1.61, "first_layer_to_nearest_ceramic_atom": {"Cu–B": {"least_angstrom": 2.09, "mean_angstrom": 2.75, "film_atoms": 8, "film_atoms_near_the_least": 4, "near_means_within_angstrom": 0.35}, "Cu–Al": {"least_angstrom": 2.34, "mean_angstrom": 2.74, "film_atoms": 8, "film_atoms_near_the_least": 6, "near_means_within_angstrom": 0.35}, "Zn–B": {"least_angstrom": 2.14, "mean_angstrom": 3.01, "film_atoms": 8, "film_atoms_near_the_least": 3, "near_means_within_angstrom": 0.35}, "Zn–Al": {"least_angstrom": 2.48, "mean_angstrom": 2.87, "film_atoms": 8, "film_atoms_near_the_least": 5, "near_means_within_angstrom": 0.35}}, "in_the_top_angstrom_of_a_cell_of_the_bare_face": "2 Al and 2 B", "area_angstrom2": 97.6, "film_principal_strains": [0.0613, -0.0375], "angle_as_laid_between_film_shortest_in_plane_bond_and_face_shortest_repeat_degrees": 15.6, "k_mesh": [3, 3, 1], "crystals": ["AlB₂ is indexed in P6/mmm, with a = 2.994 Å, c = 3.259 Å, as DFT relaxed it. It started from the Materials Project's entry mp-944, which PET-MAD relaxed first.", "CuZn is indexed in Pm-3m, with a = 2.906 Å, as DFT relaxed it. It started from the Crystallography Open Database's entry 9008814, which PET-MAD relaxed first."], "structure_relaxed_by_PET_MAD": {"cell_angstrom": [[4.333, -7.866, 0.0], [10.965, 2.622, 0.0], [0.0, 0.0, 26.842]], "elements": ["B", "B", "B", "B", "B", "B", "Al", "Al", "Al", "B", "B", "B", "B", "B", "B", "Al", "Al", "Al", "B", "B", "B", "B", "B", "B", "Al", "Al", "Al", "B", "B", "B", "B", "B", "B", "Al", "Al", "Al", "B", "B", "B", "B", "B", "B", "Al", "Al", "Al", "B", "B", "B", "B", "B", "B", "Al", "Al", "Al", "B", "B", "B", "B", "B", "B", "Al", "Al", "Al", "B", "B", "B", "B", "B", "B", "Al", "Al", "Al", "B", "B", "B", "B", "B", "B", "Al", "Al", "Al", "B", "B", "B", "B", "B", "B", "Al", "Al", "Al", "B", "B", "B", "B", "B", "B", "Al", "Al", "Al", "Zn", "Zn", "Zn", "Zn", "Zn", "Zn", "Zn", "Zn", "Cu", "Cu", "Cu", "Cu", "Cu", "Cu", "Cu", "Cu", "Zn", "Zn", "Zn", "Zn", "Zn", "Zn", "Zn", "Zn", "Cu", "Cu", "Cu", "Cu", "Cu", "Cu", "Cu", "Cu", "Zn", "Zn", "Zn", "Zn", "Zn", "Zn", "Zn", "Zn", "Cu", "Cu", "Cu", "Cu", "Cu", "Cu", "Cu", "Cu", "Zn", "Zn", "Zn", "Zn", "Zn", "Zn", "Zn", "Zn", "Cu", "Cu", "Cu", "Cu", "Cu", "Cu", "Cu", "Cu"], "positions_angstrom": [[11.996, -3.642, 5.5], [10.552, -1.02, 5.5], [9.107, 1.602, 5.5], [11.933, -1.969, 5.593], [10.489, 0.654, 5.593], [13.378, -4.591, 5.593], [8.594, -5.518, 5.824], [7.15, -2.896, 5.824], [5.706, -0.274, 5.824], [3.915, -6.386, 6.111], [2.47, -3.764, 6.111], [1.026, -1.142, 6.111], [5.321, -7.32, 6.35], [3.877, -4.698, 6.35], [2.433, -2.076, 6.35], [10.059, -3.001, 6.282], [8.615, -0.379, 6.282], [11.503, -5.623, 6.282], [6.802, -6.506, 6.819], [5.358, -3.884, 6.819], [3.913, -1.261, 6.819], [6.782, -4.808, 7.11], [5.338, -2.186, 7.11], [3.894, 0.436, 7.11], [13.049, -3.064, 7.319], [11.605, -0.442, 7.319], [10.161, 2.18, 7.319], [8.248, -4.002, 7.637], [6.804, -1.379, 7.637], [5.36, 1.243, 7.637], [9.684, -4.919, 7.9], [8.24, -2.297, 7.9], [6.796, 0.325, 7.9], [4.964, -5.809, 8.029], [3.52, -3.187, 8.029], [2.075, -0.565, 8.029], [11.133, -4.122, 8.394], [9.688, -1.499, 8.394], [8.244, 1.123, 8.394], [11.116, -2.422, 8.673], [9.672, 0.2, 8.673], [12.56, -5.044, 8.673], [7.81, -5.951, 8.899], [6.365, -3.329, 8.899], [4.921, -0.707, 8.899], [12.57, -1.62, 9.158], [11.126, 1.002, 9.158], [14.014, -4.242, 9.158], [4.493, -7.778, 9.417], [3.049, -5.156, 9.417], [1.605, -2.534, 9.417], [9.232, -3.457, 9.673], [7.794, -0.832, 9.659], [10.68, -6.071, 9.658], [5.92, -6.989, 9.986], [4.48, -4.367, 9.966], [3.034, -1.744, 9.971], [5.924, -5.279, 10.202], [4.48, -2.661, 10.191], [3.029, -0.038, 10.226], [12.136, -3.558, 10.412], [10.689, -0.938, 10.417], [9.25, 1.685, 10.41], [7.353, -4.49, 10.718], [5.901, -1.876, 10.757], [4.465, 0.759, 10.725], [8.76, -5.416, 11.058], [7.332, -2.804, 11.041], [5.894, -0.164, 10.984], [4.049, -6.309, 11.282], [2.587, -3.697, 11.28], [1.152, -1.071, 11.291], [10.222, -4.616, 11.494], [8.785, -1.997, 11.498], [7.354, 0.634, 11.434], [10.248, -2.895, 11.675], [8.802, -0.275, 11.672], [11.689, -5.519, 11.685], [6.946, -6.424, 12.193], [5.469, -3.826, 12.149], [3.985, -1.258, 12.104], [11.692, -2.086, 12.161], [10.254, 0.53, 12.161], [13.152, -4.711, 12.142], [13.127, -3.013, 12.499], [11.666, -0.399, 12.491], [10.237, 2.236, 12.51], [8.499, -3.871, 12.9], [6.941, -1.273, 12.743], [9.893, -6.573, 12.768], [5.052, -7.489, 13.084], [3.609, -4.862, 13.082], [2.142, -2.262, 13.089], [5.085, -5.761, 13.246], [3.632, -3.144, 13.209], [2.164, -0.548, 13.306], [11.376, -3.98, 13.355], [9.837, -1.352, 13.416], [8.425, 1.243, 13.346], [9.487, -10.166, 14.796], [8.884, -5.619, 15.136], [12.12, -10.106, 15.051], [11.647, -5.508, 15.383], [15.448, -9.071, 15.534], [14.404, -5.199, 15.083], [18.044, -8.61, 15.135], [6.202, -6.962, 15.16], [4.296, -5.327, 15.13], [8.336, -7.783, 14.226], [6.659, -4.615, 14.34], [10.794, -7.862, 14.836], [9.993, -3.379, 15.186], [13.367, -7.703, 15.332], [12.754, -3.195, 15.263], [16.388, -6.777, 14.958], [5.747, -4.41, 17.009], [9.213, -7.995, 16.891], [8.35, -3.817, 17.132], [11.904, -7.388, 17.249], [11.248, -3.175, 17.304], [14.806, -6.852, 17.177], [14.012, -2.429, 17.258], [6.623, -8.604, 17.147], [8.403, -10.415, 17.182], [7.477, -6.206, 17.2], [10.92, -9.794, 17.184], [10.149, -5.547, 17.297], [13.587, -9.342, 17.191], [13.11, -4.902, 17.265], [16.826, -8.289, 17.259], [15.721, -4.269, 17.191], [9.784, -10.596, 19.287], [8.988, -6.335, 19.287], [12.525, -9.941, 19.287], [11.729, -5.68, 19.287], [15.266, -9.285, 19.287], [14.471, -5.024, 19.287], [18.008, -8.63, 19.287], [6.247, -6.991, 19.287], [4.478, -5.188, 19.287], [8.015, -8.794, 19.287], [7.22, -4.533, 19.287], [10.756, -8.138, 19.287], [9.961, -3.877, 19.287], [13.498, -7.482, 19.287], [12.702, -3.222, 19.287], [16.239, -6.827, 19.287], [5.849, -4.86, 21.342], [9.386, -8.466, 21.342], [8.59, -4.205, 21.342], [12.127, -7.81, 21.342], [11.332, -3.549, 21.342], [14.869, -7.155, 21.342], [14.073, -2.894, 21.342], [6.644, -9.121, 21.342], [8.413, -10.924, 21.342], [7.617, -6.663, 21.342], [11.154, -10.268, 21.342], [10.359, -6.008, 21.342], [13.896, -9.613, 21.342], [13.1, -5.352, 21.342], [16.637, -8.958, 21.342], [15.841, -4.697, 21.342]]}, "structure_relaxed_by_DFT": {"cell_angstrom": [[4.333, -7.866, 0.0], [10.965, 2.622, 0.0], [0.0, 0.0, 26.842]], "elements": ["B", "B", "B", "B", "B", "B", "Al", "Al", "Al", "B", "B", "B", "B", "B", "B", "Al", "Al", "Al", "B", "B", "B", "B", "B", "B", "Al", "Al", "Al", "B", "B", "B", "B", "B", "B", "Al", "Al", "Al", "B", "B", "B", "B", "B", "B", "Al", "Al", "Al", "B", "B", "B", "B", "B", "B", "Al", "Al", "Al", "B", "B", "B", "B", "B", "B", "Al", "Al", "Al", "B", "B", "B", "B", "B", "B", "Al", "Al", "Al", "B", "B", "B", "B", "B", "B", "Al", "Al", "Al", "B", "B", "B", "B", "B", "B", "Al", "Al", "Al", "B", "B", "B", "B", "B", "B", "Al", "Al", "Al", "Zn", "Zn", "Zn", "Zn", "Zn", "Zn", "Zn", "Zn", "Cu", "Cu", "Cu", "Cu", "Cu", "Cu", "Cu", "Cu", "Zn", "Zn", "Zn", "Zn", "Zn", "Zn", "Zn", "Zn", "Cu", "Cu", "Cu", "Cu", "Cu", "Cu", "Cu", "Cu", "Zn", "Zn", "Zn", "Zn", "Zn", "Zn", "Zn", "Zn", "Cu", "Cu", "Cu", "Cu", "Cu", "Cu", "Cu", "Cu", "Zn", "Zn", "Zn", "Zn", "Zn", "Zn", "Zn", "Zn", "Cu", "Cu", "Cu", "Cu", "Cu", "Cu", "Cu", "Cu"], "positions_angstrom": [[11.996, -3.642, 5.5], [10.552, -1.02, 5.5], [9.107, 1.602, 5.5], [11.933, -1.969, 5.593], [10.489, 0.654, 5.593], [13.378, -4.591, 5.593], [8.594, -5.518, 5.824], [7.15, -2.896, 5.824], [5.706, -0.274, 5.824], [3.915, -6.386, 6.111], [2.47, -3.764, 6.111], [1.026, -1.142, 6.111], [5.321, -7.32, 6.35], [3.877, -4.698, 6.35], [2.433, -2.076, 6.35], [10.059, -3.001, 6.282], [8.615, -0.379, 6.282], [11.503, -5.623, 6.282], [6.802, -6.506, 6.819], [5.358, -3.884, 6.819], [3.913, -1.261, 6.819], [6.782, -4.808, 7.11], [5.338, -2.186, 7.11], [3.894, 0.436, 7.11], [13.049, -3.064, 7.319], [11.605, -0.442, 7.319], [10.161, 2.18, 7.319], [8.248, -4.002, 7.637], [6.804, -1.379, 7.637], [5.36, 1.243, 7.637], [9.684, -4.919, 7.9], [8.24, -2.297, 7.9], [6.796, 0.325, 7.9], [4.964, -5.809, 8.029], [3.52, -3.187, 8.029], [2.075, -0.565, 8.029], [11.133, -4.122, 8.394], [9.688, -1.499, 8.394], [8.244, 1.123, 8.394], [11.116, -2.422, 8.673], [9.672, 0.2, 8.673], [12.56, -5.044, 8.673], [7.81, -5.951, 8.899], [6.365, -3.329, 8.899], [4.921, -0.707, 8.899], [12.57, -1.62, 9.158], [11.126, 1.002, 9.158], [14.014, -4.242, 9.158], [4.493, -7.778, 9.417], [3.049, -5.156, 9.417], [1.605, -2.534, 9.417], [9.247, -3.453, 9.657], [7.811, -0.825, 9.641], [10.695, -6.069, 9.646], [5.925, -6.986, 9.97], [4.483, -4.366, 9.962], [3.037, -1.743, 9.956], [5.932, -5.279, 10.22], [4.478, -2.66, 10.21], [3.031, -0.036, 10.24], [12.162, -3.55, 10.391], [10.713, -0.929, 10.394], [9.279, 1.691, 10.388], [7.362, -4.493, 10.738], [5.909, -1.871, 10.754], [4.465, 0.752, 10.755], [8.783, -5.412, 11.025], [7.348, -2.796, 11.008], [5.898, -0.162, 10.986], [4.072, -6.306, 11.282], [2.598, -3.691, 11.283], [1.173, -1.057, 11.293], [10.241, -4.613, 11.473], [8.795, -1.99, 11.48], [7.359, 0.63, 11.445], [10.26, -2.89, 11.666], [8.818, -0.268, 11.648], [11.706, -5.516, 11.678], [7.007, -6.402, 12.273], [5.491, -3.834, 12.132], [4.01, -1.227, 12.122], [11.706, -2.082, 12.153], [10.268, 0.532, 12.15], [13.169, -4.707, 12.143], [13.141, -3.008, 12.473], [11.686, -0.395, 12.446], [10.255, 2.237, 12.481], [8.522, -3.878, 12.948], [6.948, -1.29, 12.783], [9.909, -6.559, 12.832], [5.068, -7.479, 13.079], [3.624, -4.854, 13.087], [2.162, -2.247, 13.09], [5.096, -5.756, 13.237], [3.66, -3.125, 13.205], [2.177, -0.535, 13.311], [11.384, -3.983, 13.355], [9.863, -1.36, 13.425], [8.46, 1.239, 13.357], [9.488, -10.188, 14.807], [8.875, -5.579, 15.14], [12.112, -10.179, 15.053], [11.671, -5.534, 15.38], [15.501, -9.049, 15.529], [14.412, -5.236, 15.066], [18.064, -8.662, 15.124], [6.206, -6.941, 15.193], [4.267, -5.399, 15.124], [8.329, -7.776, 14.254], [6.616, -4.628, 14.29], [10.787, -7.898, 14.882], [10.044, -3.361, 15.212], [13.365, -7.775, 15.315], [12.766, -3.218, 15.247], [16.488, -6.749, 15.016], [5.778, -4.413, 16.975], [9.234, -7.999, 16.929], [8.389, -3.812, 17.145], [11.947, -7.38, 17.249], [11.28, -3.147, 17.31], [14.791, -6.856, 17.156], [14.022, -2.42, 17.249], [6.646, -8.58, 17.176], [8.408, -10.43, 17.181], [7.516, -6.19, 17.201], [10.946, -9.778, 17.166], [10.181, -5.543, 17.275], [13.633, -9.337, 17.204], [13.111, -4.891, 17.26], [16.844, -8.253, 17.261], [15.707, -4.284, 17.202], [9.791, -10.589, 19.273], [8.996, -6.328, 19.273], [12.532, -9.933, 19.273], [11.737, -5.672, 19.273], [15.274, -9.278, 19.273], [14.478, -5.017, 19.273], [18.015, -8.622, 19.273], [6.254, -6.983, 19.273], [4.486, -5.181, 19.273], [8.023, -8.786, 19.273], [7.227, -4.525, 19.273], [10.764, -8.13, 19.273], [9.968, -3.87, 19.273], [13.505, -7.475, 19.273], [12.71, -3.214, 19.273], [16.247, -6.82, 19.273], [5.856, -4.853, 21.328], [9.393, -8.458, 21.328], [8.598, -4.197, 21.328], [12.135, -7.803, 21.328], [11.339, -3.542, 21.328], [14.876, -7.147, 21.328], [14.08, -2.886, 21.328], [6.652, -9.114, 21.328], [8.42, -10.916, 21.328], [7.625, -6.656, 21.328], [11.162, -10.261, 21.328], [10.366, -6.0, 21.328], [13.903, -9.606, 21.328], [13.107, -5.345, 21.328], [16.644, -8.95, 21.328], [15.849, -4.689, 21.328]]}, "run_times": ["search of a film's placings with PET-MAD (163 atoms): 131 s on 16 vCPUs (AMD EPYC).", "r²SCAN+rVV10 relaxation of a slab, 5 runs (64 to 163 atoms): 82 to 917 s each on 16 vCPUs (Intel Xeon)."]}